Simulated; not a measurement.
{"formula": "BaAu2Ga2Sn", "space_group": "P-3m1", "property": "optical response and colour of a metal", "method": {"name": "r²SCAN", "program": "dft", "known_error": "In our tests on 21 metals, its reflectance near 633 nm missed the measured one by 4 percentage points in the median, but by 19 to 28 in copper, TiN and AuAl₂, and in an earlier test by 38 in VN."}, "notes": ["The spectrum is that of independent particles, without local fields or spin–orbit coupling. The free electrons' damping isn't calculated, but taken as 0.1 eV. The transitions between bands are smeared by 0.1 eV, and their lifetimes, which would smooth peaks and dips, are left out.", "r²SCAN puts the filled d bands of Au too high, so any transitions from them begin too low, in a true metal by some tenths of an eV.", "The lowest plasmon is taken as the first energy at which ε₁ rises through zero with an ε₂ under 2, or under 5 if that zero is sharp. The strongest peak of energy loss can lie far higher. Over 8 eV ε₁ often grazes zero, so the plasmon can be many eV wide, and another zero could have counted. Its energy hasn't been tested against measurement."], "structure": {"cell": {"a": 4.526, "c": 8.094}, "sites": [["Ba", "1a", 0, 0, 0], ["Au", "2d", "1/3", "2/3", 0.318], ["Ga", "2d", "1/3", "2/3", 0.7294], ["Sn", "1b", 0, 0, 0.5]], "relaxed_in": "r²SCAN", "starting_structure": "a calculated one from the Alexandria database"}, "values": {"unscreened_plasma_energy_of_free_electrons_eV": 5.38, "least_unscreened_plasma_energy_over_polarisations_eV": 2.76, "polarisation_of_plasmon_and_onset": "across c", "lowest_plasmon_eV": 11.32, "interband_onset_eV": null, "reflectance_percent": {"450 nm": 62, "550 nm": 65, "633 nm": 68, "650 nm": 69}, "permittivity_at_633_nm": {"ε1": -10, "ε2": 15}, "interband_ε2": {"0.5 eV": 59, "0.75 eV": 66, "1 eV": 45, "1.25 eV": 36, "1.5 eV": 25, "2 eV": 14, "3 eV": 12, "5 eV": 4.1}, "plasmonic_quality_−ε1/ε2_at_633_nm": 0.7, "colour_CIELAB": {"L*": 85, "a*": 0, "b*": 3, "C*": 3}, "sunlight_absorbed_by_an_opaque_piece_percent": 32, "daylight_through_a_10_nm_film_percent": 23, "width_of_hyperbolic_range_eV": 0.0, "absorption_of_a_small_sphere_in_water_um2_per_um3": {"400 to 700 nm": 14, "700 to 1350 nm": 3.1}, "mean_interband_ε2_from_800_to_2500_nm": 46}, "ground_state": {"method": "r²SCAN", "program": "dft", "energy_above_hull_meV_per_atom": 120, "magnetic_order": "none"}, "notes_on_the_results": {"notes": ["A reflectance is a flat surface's at normal incidence, and the colour is that of its mirror reflection in daylight. They and ε are means over polarisations. The film is free-standing, and the sunlight is AM1.5G. The sphere is far smaller than the wavelength, and a value for a range is a mean over photon energy.", "The crystal is so anisotropic that the film is calculated from the whole tensor of ε, and not from its mean. The film's value is the daylight that passes through flat grains which are much wider than the wavelength, averaged over all their orientations, for unpolarised light that falls face on. A single crystal 10 nm thick would pass 22 to 26%, depending on its orientation. A film whose grains are far smaller than its thickness would pass 24%, by Bruggeman's effective medium. We haven't tested either model of the grains against a measured film, and grains of a size between them can give a value outside both.", "The free electrons' plasma energy is 5.38 eV (6.3 across c and 2.8 along c). The plasmon is given for light polarised across c, where the crystal conducts best. With the transitions between bands, the lowest plasmon lies at 11.32 eV, where that polarisation's ε₁ rises through zero and ε₂, with the free electrons' part, is 0.89.", "For light polarised across c, the ε₂ of the transitions between bands is already over 1 at 0.3 eV, the lowest energy that is looked at, so no onset is given. A clear window, in which it stays under 1 just above the plasmon, is looked for only where the plasmon lies under 5 eV.", "At 633 nm, by axis, ε is −19 + 14i across c and 7.2 + 17i along c. Depending on the polarisation, it reflects 79% across c and 46% along c, a contrast of 32 points by the unrounded values.", "The absorption of a small sphere of it in water has no strong, clear peak between 0.5 and 5 eV, but rises to 122 μm² per μm³ by 5 eV. The sphere's plasmon needs ε₁ near −3.5 and a small ε₂.", "From 0.48 eV to 3.09 eV, ε₁ is negative for one polarisation and positive for another. But to count as hyperbolic it has to be larger in size than ε₂ in both, and no such range is 0.05 eV wide. Within that stretch it comes nearest at 0.88 eV, where ε is −58 + 72i across c and 16 + 22i along c."]}, "run_times": {"this_property": ["r²SCAN single point with independent-particle optics (6 atoms, 450 k-points, 91 bands, k·p interpolation between the k-points): 78 s on 4 vCPUs (Intel Xeon)."]}}